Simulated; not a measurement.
{"formula": "KHIBr", "space_group": "Pm", "property": "relaxed structure and formation energy", "method": {"name": "r²SCAN+rVV10", "program": "dft", "known_error": "On layered crystals in our tests, it missed measured formation enthalpies by 0.08 eV per atom and volumes by 1.9% on average. Its competing phases and elements may have used any of our builds. Put on one zero, their energies agreed within 0.13 meV per atom in nine of ten, but about one magnetic run in fifty ended in another state."}, "notes": ["A learned potential took the relaxation's first steps, and DFT finished it. No distortion of lower symmetry was looked for, except any that an order of spins or orbitals brings, so the crystal may be unstable against one.", "The values with spin–orbit coupling rest on a further run, with no atom moved. All the others leave it out.", "The hull is built from a list of measured and predicted phases of these elements, in the same method. Most of those were relaxed by a learned potential and then loosely by DFT, which in a few left the potential's cell as it was.", "The formation energy leaves out zero-point energy, which matters with so much hydrogen.", "The formation energy is relative to bcc K, H₂ molecules, solid I₂ and solid Br₂.", "Our list of phases has no other structure of this formula, so none was compared.", "The gap of a halide in r²SCAN+rVV10 is typically 25 to 35% too narrow, by our tests.", "With spin–orbit coupling a gap in r²SCAN+rVV10 is usually too narrow, so it needn't be nearer the real one than the gap without."], "structure": {"cell": {"a": 4.746, "b": 4.624, "c": 6.78, "beta": 100.58}, "sites": [["K", "1a", 0, 0, 0], ["H", "1b", 0.1522, 0.5, 0.5383], ["I", "1b", 0.4515, 0.5, 0.8335], ["Br", "1b", 0.925, 0.5, 0.3499]], "relaxed_in": "r²SCAN+rVV10", "before_relaxation": {"source": "a calculated one from the Alexandria database", "space_group": "Pm", "cell": {"a": 4.971, "b": 4.734, "c": 6.862, "beta": 102.34}, "sites": [["K", "1a", 0, 0, 0], ["H", "1b", 0.1786, 0.5, 0.5533], ["I", "1b", 0.4512, 0.5, 0.853], ["Br", "1b", 0.9557, 0.5, 0.3592]]}}, "values": {"formation_energy_eV_per_atom": -0.937, "energy_above_hull_meV_per_atom": 65, "cohesive_energy_eV_per_atom": 2.49, "band_gap_eV": 4.32, "gap_is_direct": false, "least_direct_gap_eV": 4.4, "density_g_per_cm3": 2.8, "volume_Å3_per_atom": 36.56, "magnetic_order": "none", "formation_energy_with_spin_orbit_eV_per_atom": -0.929, "band_gap_with_spin_orbit_eV": 4.13, "least_direct_gap_with_spin_orbit_eV": 4.13, "dimensions_of_bonding": 2, "is_polar": true, "nearest_neighbours_Å": {"H–Br": 1.51, "H–I": 2.23, "K–Br": 3.38}, "neighbours": {"K": "2 Br at 3.38 Å and 4 I (2 at 3.48 and 2 at 3.51 Å) [distorted KBr₂I₄ trigonal prism]", "H": "1 Br at 1.51 Å, facing 1 I at 2.23 Å (Br–H···I 174°)", "I": "1 H at 2.23 Å (bonded to another atom) and 4 K (2 at 3.48 and 2 at 3.51 Å)", "Br": "1 H at 1.51 Å and 2 K at 3.38 Å (K–Br–K 86°)"}, "lowest_mixture_of_other_formulas": [{"formula": "KHBr2", "space_group": "I4/mcm", "share_of_atoms": 0.5, "formation_energy_eV_per_atom": -1.147, "structure_is_by_analogy": true}, {"formula": "KI3", "space_group": "Pnma", "share_of_atoms": 0.25, "formation_energy_eV_per_atom": -0.867, "structure_is_by_analogy": true}, {"formula": "H2", "space_group": "I4/mmm", "share_of_atoms": 0.125, "formation_energy_eV_per_atom": -0.004, "structure_is_from": "the Materials Project"}, {"formula": "KI", "space_group": "Fm-3m", "share_of_atoms": 0.125, "formation_energy_eV_per_atom": -1.693, "structure_is_from": "the Materials Project"}], "energy_above_that_mixture_meV_per_atom": 65}, "notes_on_the_results": {"notes": ["The strongest bonds, judged by their lengths, form layers, and the shortest contact between those is H–I at 2.23 Å. Between atoms other than H it is I–Br at 3.74 Å.", "No moments survive from a start with parallel spins.", "The band gap is indirect, from the zone-boundary point k = (0, 0.5, 0) to Γ. The least direct gap lies at Γ. Here k is in the reciprocal axes of the conventional cell."]}, "run_times": {"relaxation_and_ground_state": ["The learned potential PET-MAD, first guess at the structure, which DFT may not use (4 atoms): 8 s on 4 vCPUs (AMD EPYC).", "r²SCAN+rVV10 single point, 2 runs (4 atoms): 5 s (48 k-points) and 10 s (60 k-points, spin-polarised) on 4 vCPUs (Intel Xeon).", "r²SCAN+rVV10 relaxation (4 atoms, 60 k-points, 8 steps): 15 s on 4 vCPUs (Intel Xeon).", "r²SCAN+rVV10 relaxation (4 atoms, 280 k-points, 2 steps): 6 s on 16 vCPUs (Intel Xeon).", "r²SCAN+rVV10 single point with band energies, 2 runs (4 atoms, 60 k-points): 8 s (bands at 34 k-points) and 10 s (bands at 145 k-points) on 4 vCPUs (Intel Xeon).", "r²SCAN+rVV10+SOC single point with band energies (4 atoms, 48 k-points, bands at 12 k-points): 9 s on 4 vCPUs (Intel Xeon).", "r²SCAN+rVV10+SOC single point with band energies (4 atoms, 48 k-points, with a search for the band edges over many further k-points): 6 s on 16 vCPUs (Intel Xeon).", "Together these used 7.5 vCPU-minutes."]}}